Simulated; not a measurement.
{"material": "amorphous SiO₂/largely crystalline HfO₂ with an oxide layer of 50% Ce and 50% Ti", "family": "dipole layers between amorphous silica and largely crystalline hafnia", "design": {"dopant": "Ti", "codopant": "Ce", "share": 50}, "added_cations_1e14_per_cm2": {"Ce": 3.63, "Ti": 3.63}, "method": "Learned potentials made this structure. NEP89 quenched the two films, and PET-MAD relaxed them, and then, with every mass set to 25 u, melted the middle of the stack at 5000 K, held it at 3200 K for 4.5 ps, cooled it to 1400 K in 9 ps and then to 100 K, and relaxed it. r²SCAN at 500 eV (PAW, Γ point, dipole correction) then relaxed it for up to 12 steps, towards 0.12 eV/Å. Atoms tagged 0 stayed where the potentials put them, and those tagged 2 moved as one body. The undoped stacks' and crystalline oxides' values were calculated beforehand in the DFT code, with the same PAW files. A threshold shift is the vacuum step of a blank, which is the same stack with a layer of HfO₂, less this stack's.", "check_against_measurements": "This method missed its check: for six elements, differences between mean shifts were 0.32 V off, where 0.25 was allowed and predicting no change gives 0.44. That supports a large change's direction, and not its size. The other quantities are unchecked. No measured shift was compared for Ce. Measured with Ti alone, in other stacks: about +0.25 V for 1 nm of its oxide (Maeng et al., Applied Physics Letters 96, 082905, 2010).", "limits": "There is no silicon channel, gate metal or fixed charge, and the layer was put at the interface by hand. The potentials have no explicit long-range electrostatics. PET-MAD's energies favour large dipoles more than r²SCAN's do, so it probably exaggerates differences between layers. The slab's free faces can set its gap. The melt's height is fixed by an assumed volume for each oxide, which the added thickness mostly repeats.", "note": "This is one small glass. Its step scatters from glass to glass by 0.6 to 1.2 V, depending on the layer, so only the mean of many is a prediction. A state's shares are as the DFT code divides it among the atoms, and another division would give other shares.", "zero_of_the_shifts": "The blank only adds HfO₂ to HfO₂, which should shift nothing, yet its vacuum step lies 0.26 ± 0.05 V from that of the stack with no layer, for an unknown cause. So the zero of these shifts is unsure by about that much, and those from the blank were mostly more negative than the measured ones.", "threshold_shift_of_all_cells_V": {"mean": -0.348, "standard_error": 0.055, "cells": 124, "mean_from_the_stack_with_no_layer": -0.085}, "r2SCAN": {"vacuum_step_hafnia_less_silica_eV": -1.003, "slab_gap_eV": 1.353, "highest_filled_state_shares": {"Si": 0.04, "O": 0.94, "Hf": 0.0, "Ce": 0.02, "Ti": 0.01}, "lowest_empty_state_shares": {"Si": 0.0, "O": 0.04, "Hf": 0.0, "Ce": 0.95, "Ti": 0.01}, "threshold_shift_V": -0.525, "largest_force_left_eV_per_angstrom": 0.102, "dopants": {"Ce": {"effective_coordination_number": 4.96, "oxygen_bond_angstrom": 2.23, "share_of_its_oxygens_on_Si": 0.33, "share_of_its_oxygens_on_Hf": 0.57}, "Ti": {"effective_coordination_number": 4.71, "oxygen_bond_angstrom": 1.895, "share_of_its_oxygens_on_Si": 0.43, "share_of_its_oxygens_on_Hf": 0.52}}, "Si_O_Si_bridges": 40, "oxygens_on_one_Si": 16, "O_O_bonds": 0}, "structure_from_the_learned_potentials": {"cell_angstrom": [10.5, 10.5, 29.0], "elements": "Si O O O O O O O O O Si O Si O O Si Si Si O O O O Si O O O O O Si O O Si O O O Si Si O O O O O O O O Si O Si O O Si Si Si O Si Si Si Si O O Si O O Si O O O Si O O Si O O O Hf Hf Hf O O Hf Hf O O O O Hf O O O Hf O O Hf O O O Hf O O Hf Hf Hf O Hf O O O O Hf O Hf O O O Hf Hf O O O O Hf O Hf O Hf O O O O Hf O O O O O O O Hf O O O O Hf Hf O O O O O O Ce O O Ce O O Ti O O O Ce Ti O Ce O Ti O Ti", "tags": "101111111000101100001001001001001111110001001000101111111000110011000111211211111111222211121212121221211221222221112122212122121222112111211222111111111111111111111111", "positions_angstrom": [[8.421, 4.867, 10.458], [1.604, 3.578, 8.49], [9.327, 1.167, 9.681], [0.898, 2.572, 10.726], [8.207, 5.189, 12.042], [7.911, 9.59, 9.608], [6.932, 0.882, 11.304], [3.939, 6.652, 10.489], [5.418, 9.421, 10.433], [5.848, 6.997, 8.852], [1.526, 3.075, 6.956], [8.261, 9.441, 5.225], [7.743, 2.247, 11.617], [1.726, 1.472, 6.891], [7.576, 10.356, 16.832], [0.191, 8.278, 12.442], [8.939, 3.014, 5.871], [4.393, 4.19, 6.898], [9.164, 0.213, 7.348], [5.529, 4.785, 5.84], [3.872, 1.05, 10.512], [5.599, 0.946, 6.054], [9.341, 0.075, 5.731], [5.654, 1.482, 18.049], [7.541, 5.536, 7.41], [2.897, 3.779, 6.293], [1.67, 0.769, 12.176], [0.413, 10.182, 5.469], [8.28, 0.438, 8.669], [10.085, 6.995, 11.541], [4.138, 5.215, 8.131], [7.196, 8.347, 5.857], [9.836, 4.498, 9.768], [7.95, 8.222, 14.813], [8.05, 4.872, 14.616], [7.3, 4.57, 13.227], [2.151, 8.415, 8.726], [2.208, 9.734, 15.453], [1.435, 9.415, 7.709], [3.192, 10.084, 5.821], [8.231, 4.339, 5.168], [5.755, 5.098, 13.252], [5.116, 2.912, 7.594], [6.744, 0.899, 8.384], [8.065, 6.279, 9.71], [7.1, 5.345, 5.85], [7.702, 2.66, 6.895], [7.386, 6.855, 8.353], [2.883, 9.288, 9.91], [7.171, 6.848, 5.17], [0.848, 3.908, 9.897], [4.313, 6.588, 8.916], [3.252, 0.9, 12.072], [7.622, 3.392, 10.437], [4.214, 10.216, 9.65], [6.858, 8.725, 13.739], [6.966, 9.8, 10.899], [1.708, 10.411, 6.452], [7.702, 8.119, 7.387], [9.097, 1.572, 5.08], [3.813, 2.611, 14.527], [1.556, 5.181, 10.675], [4.488, 10.1, 8.05], [6.295, 1.896, 7.192], [1.045, 7.415, 9.33], [3.845, 9.972, 12.634], [5.653, 8.899, 5.875], [4.717, 10.113, 6.44], [10.487, 3.394, 6.382], [3.29, 6.868, 14.258], [0.991, 6.682, 10.775], [3.345, 7.58, 8.042], [4.695, 5.98, 23.92], [3.595, 7.314, 17.763], [5.111, 6.138, 18.221], [6.134, 9.483, 22.394], [7.831, 5.002, 16.554], [3.757, 5.834, 19.813], [9.11, 6.564, 16.96], [10.384, 2.516, 18.694], [2.6, 7.618, 19.622], [10.324, 9.368, 16.668], [8.912, 6.052, 19.802], [6.577, 9.444, 20.256], [2.254, 5.982, 23.869], [0.884, 2.482, 22.388], [9.946, 9.482, 23.92], [5.019, 0.733, 22.102], [6.708, 7.464, 17.976], [7.724, 4.271, 19.837], [3.859, 4.046, 17.644], [10.268, 7.732, 22.106], [8.366, 8.552, 16.719], [5.02, 7.731, 22.107], [7.268, 8.79, 12.13], [10.27, 4.233, 22.104], [0.921, 0.698, 15.955], [2.254, 2.483, 23.862], [5.745, 5.724, 16.149], [8.8, 4.231, 23.497], [6.137, 2.482, 22.398], [2.11, 3.935, 16.492], [9.946, 5.982, 23.92], [7.555, 7.659, 19.833], [3.573, 4.245, 14.825], [5.02, 4.231, 22.106], [2.295, 0.73, 21.906], [7.359, 2.972, 16.441], [0.885, 5.983, 22.394], [2.254, 9.486, 23.867], [3.547, 4.23, 23.494], [7.505, 2.485, 23.876], [7.548, 4.228, 21.913], [1.182, 5.663, 16.361], [2.789, 4.034, 19.878], [0.0, 5.922, 18.459], [7.547, 0.737, 21.913], [1.027, 7.771, 18.262], [7.546, 7.732, 21.912], [4.695, 9.481, 23.918], [3.548, 0.73, 23.492], [6.485, 4.451, 18.185], [6.134, 5.981, 22.396], [5.12, 2.241, 15.412], [3.549, 7.73, 23.495], [7.504, 9.485, 23.867], [1.009, 9.545, 20.235], [2.297, 4.234, 21.908], [8.861, 2.64, 19.994], [8.799, 7.731, 23.496], [9.948, 2.481, 23.917], [10.268, 0.731, 22.102], [9.53, 0.683, 18.616], [6.317, 6.027, 20.217], [4.695, 2.479, 23.92], [1.151, 2.407, 20.26], [0.546, 2.61, 16.733], [2.646, 0.588, 19.833], [7.505, 5.983, 23.869], [9.203, 1.847, 12.231], [9.715, 0.911, 14.987], [2.297, 7.732, 21.912], [0.884, 9.482, 22.392], [8.8, 0.732, 23.496], [8.976, 8.699, 18.846], [3.666, 2.296, 19.816], [6.404, 2.622, 20.314], [1.757, 7.726, 11.848], [3.58, 9.375, 19.779], [10.222, 9.661, 11.786], [3.996, 7.985, 12.174], [1.515, 0.512, 18.078], [9.198, 4.228, 18.061], [7.334, 0.854, 19.492], [0.314, 8.07, 14.017], [1.14, 6.072, 20.23], [4.788, 5.893, 14.573], [1.33, 4.226, 18.476], [3.86, 2.11, 13.0], [7.125, 2.934, 13.0], [7.653, 1.2, 15.1], [10.5, 1.024, 11.261], [6.491, 10.262, 14.086], [1.664, 7.81, 15.744], [2.457, 2.104, 15.306], [0.093, 9.619, 18.607], [5.623, 7.659, 13.797], [5.545, 2.917, 17.161]]}, "structure_after_r2SCAN": {"cell_angstrom": [10.5, 10.5, 29.0], "elements": "Si O O O O O O O O O Si O Si O O Si Si Si O O O O Si O O O O O Si O O Si O O O Si Si O O O O O O O O Si O Si O O Si Si Si O Si Si Si Si O O Si O O Si O O O Si O O Si O O O Hf Hf Hf O O Hf Hf O O O O Hf O O O Hf O O Hf O O O Hf O O Hf Hf Hf O Hf O O O O Hf O Hf O O O Hf Hf O O O O Hf O Hf O Hf O O O O Hf O O O O O O O Hf O O O O Hf Hf O O O O O O Ce O O Ce O O Ti O O O Ce Ti O Ce O Ti O Ti", "tags": "101111111000101100001001001001001111110001001000101111111000110011000111211211111111222211121212121221211221222221112122212122121222112111211222111111111111111111111111", "positions_angstrom": [[8.426, 4.872, 10.377], [1.604, 3.578, 8.49], [9.318, 1.197, 9.663], [0.878, 2.624, 10.749], [8.248, 5.174, 11.964], [7.91, 9.595, 9.59], [6.882, 0.933, 11.216], [3.889, 6.693, 10.454], [5.389, 9.461, 10.412], [5.848, 6.997, 8.852], [1.526, 3.075, 6.956], [8.261, 9.441, 5.225], [7.682, 2.303, 11.519], [1.726, 1.472, 6.891], [7.526, 10.511, 16.688], [0.155, 8.355, 12.4], [8.939, 3.014, 5.871], [4.393, 4.19, 6.898], [9.164, 0.213, 7.348], [5.529, 4.785, 5.84], [3.802, 1.102, 10.428], [5.599, 0.946, 6.054], [9.341, 0.075, 5.731], [5.558, 1.628, 17.889], [7.541, 5.536, 7.41], [2.897, 3.779, 6.293], [1.636, 0.809, 12.165], [0.413, 10.182, 5.469], [8.28, 0.438, 8.669], [10.058, 7.054, 11.53], [4.138, 5.215, 8.131], [7.196, 8.347, 5.857], [9.83, 4.5, 9.677], [7.923, 8.31, 14.703], [8.018, 4.875, 14.511], [7.263, 4.628, 13.117], [2.153, 8.406, 8.712], [2.211, 9.924, 15.351], [1.435, 9.415, 7.709], [3.192, 10.084, 5.821], [8.231, 4.339, 5.168], [5.762, 5.262, 13.106], [5.116, 2.912, 7.594], [6.744, 0.899, 8.384], [8.1, 6.316, 9.69], [7.1, 5.345, 5.85], [7.702, 2.66, 6.895], [7.386, 6.855, 8.353], [2.874, 9.287, 9.901], [7.171, 6.848, 5.17], [0.842, 3.937, 9.883], [4.309, 6.597, 8.898], [3.21, 0.994, 12.0], [7.584, 3.428, 10.318], [4.182, 10.244, 9.629], [6.824, 8.846, 13.664], [6.938, 9.844, 10.85], [1.708, 10.411, 6.452], [7.702, 8.119, 7.387], [9.097, 1.572, 5.08], [3.783, 2.783, 14.377], [1.508, 5.216, 10.686], [4.488, 10.1, 8.05], [6.295, 1.896, 7.192], [1.036, 7.415, 9.306], [3.852, 10.095, 12.571], [5.653, 8.899, 5.875], [4.717, 10.113, 6.44], [10.487, 3.394, 6.382], [3.263, 7.016, 14.149], [0.962, 6.724, 10.769], [3.347, 7.588, 8.011], [4.666, 6.185, 23.742], [3.559, 7.494, 17.578], [5.076, 6.32, 18.064], [6.105, 9.688, 22.215], [7.818, 5.15, 16.43], [3.726, 6.042, 19.648], [9.076, 6.736, 16.812], [10.359, 2.693, 18.514], [2.57, 7.824, 19.458], [10.298, 9.551, 16.524], [8.879, 6.245, 19.622], [6.548, 9.639, 20.075], [2.225, 6.187, 23.691], [0.855, 2.687, 22.21], [9.917, 9.687, 23.742], [4.99, 0.938, 21.924], [6.678, 7.653, 17.8], [7.709, 4.465, 19.676], [3.833, 4.253, 17.468], [10.239, 7.937, 21.927], [8.338, 8.718, 16.588], [4.992, 7.936, 21.928], [7.257, 8.842, 12.071], [10.241, 4.438, 21.926], [0.905, 0.882, 15.794], [2.225, 2.687, 23.683], [5.73, 5.862, 15.994], [8.771, 4.435, 23.319], [6.108, 2.687, 22.22], [2.067, 4.123, 16.319], [9.917, 6.186, 23.742], [7.519, 7.847, 19.662], [3.531, 4.413, 14.64], [4.991, 4.436, 21.928], [2.266, 0.934, 21.728], [7.334, 3.083, 16.401], [0.856, 6.188, 22.216], [2.225, 9.69, 23.688], [3.518, 4.434, 23.316], [7.476, 2.689, 23.698], [7.519, 4.432, 21.735], [1.165, 5.855, 16.215], [2.743, 4.244, 19.709], [-0.017, 6.106, 18.29], [7.518, 0.942, 21.735], [1.0, 7.965, 18.107], [7.518, 7.936, 21.734], [4.666, 9.686, 23.739], [3.519, 0.935, 23.313], [6.454, 4.645, 18.032], [6.105, 6.185, 22.218], [5.103, 2.447, 15.254], [3.52, 7.935, 23.317], [7.475, 9.69, 23.688], [0.971, 9.758, 20.063], [2.268, 4.438, 21.729], [8.834, 2.835, 19.81], [8.77, 7.936, 23.318], [9.919, 2.685, 23.739], [10.239, 0.936, 21.924], [9.467, 0.88, 18.431], [6.282, 6.226, 20.04], [4.666, 2.684, 23.742], [1.118, 2.613, 20.087], [0.493, 2.811, 16.538], [2.606, 0.806, 19.664], [7.476, 6.188, 23.69], [9.124, 1.926, 12.178], [9.699, 1.048, 14.832], [2.268, 7.936, 21.733], [0.856, 9.687, 22.214], [8.771, 0.936, 23.318], [8.944, 8.897, 18.703], [3.628, 2.509, 19.648], [6.376, 2.825, 20.12], [1.717, 7.805, 11.815], [3.528, 9.587, 19.59], [10.168, 9.73, 11.736], [3.946, 8.092, 12.115], [1.446, 0.756, 17.92], [9.186, 4.41, 17.889], [7.276, 1.037, 19.293], [0.283, 8.2, 13.974], [1.123, 6.247, 20.051], [4.776, 6.029, 14.439], [1.302, 4.402, 18.29], [3.814, 2.258, 12.855], [7.011, 3.009, 12.869], [7.635, 1.381, 14.976], [10.452, 1.079, 11.243], [6.501, 10.394, 13.979], [1.696, 7.991, 15.664], [2.446, 2.269, 15.17], [0.049, 9.828, 18.437], [5.566, 7.811, 13.743], [5.494, 3.087, 17.029]]}, "run_times": ["melt and quench of 2 cells with the learned potential PET-MAD, 64 runs (168 atoms): 2,435 to 5,540 s each on 4 vCPUs (AMD EPYC, Intel Xeon).", "r²SCAN relaxation, 128 runs (168 atoms): 388 to 6,854 s each on 16 vCPUs (AMD EPYC, Intel Xeon).", "HSE06 single point, 3 runs (168 atoms): 588 to 840 s each on 16 vCPUs (AMD EPYC)."]}